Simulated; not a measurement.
{"formula": "SrZnAsF", "space_group": "P4/nmm", "property": "Raman spectrum", "method": {"name": "harmonic modes at Γ, from force constants, Born charges and Raman tensors by perturbation theory in r²SCAN, with Placzek's formula for a powder's areas at 532 nm and 300 K, off resonance", "program": "The DFT code, with our own scripts for the modes, their symmetries and their areas", "known_error": "In our tests on 40 insulators, half of 110 measured Raman lines were met within 1.4%, and nine in ten within 7%; the line of largest area was the one that is measured strongest in 8 of 10 crystals (whose spectra we took from memory), and no efficiency was set against a measured one."}, "notes": ["Strongest means of largest area. Widths aren't calculated, and a narrow line may stand taller.", "Only a few kinds of bond are examined in naming a mode's motion, so it may also stretch others."], "caution": "Some of these results are doubtful; see the notes after them.", "structure": {"origin_choice": 2, "cell": {"a": 4.099, "c": 9.124}, "sites": [["Sr", "2c", 0.25, 0.25, 0.3468], ["Zn", "2a", 0.75, 0.25, 0], ["As", "2c", 0.25, 0.25, 0.8318], ["F", "2b", 0.75, 0.25, 0.5]], "relaxed_in": "r²SCAN", "starting_structure": "a calculated one from the Materials Project"}, "values": {"lines_allowed_by_symmetry": 8, "strongest_line_cm-1": 228, "strongest_line_percent_of_area": 32, "strongest_line_efficiency_1e-9_per_cm_per_sr": 360, "total_efficiency_1e-9_per_cm_per_sr": 1100, "lines": [{"frequency_cm-1": 86, "symmetry": "Eg", "area_percent_of_strongest": 37, "kinetic_energy_and_motion": "As 51%, Zn 27%, Sr 22%"}, {"frequency_cm-1": 118, "symmetry": "Eg", "area_percent_of_strongest": 8, "kinetic_energy_and_motion": "Sr 74%, Zn 16%"}, {"frequency_cm-1": 128, "symmetry": "B1g", "area_percent_of_strongest": 65, "kinetic_energy_and_motion": "Zn 100%; stretches Zn–As"}, {"frequency_cm-1": 165, "symmetry": "A1g", "area_percent_of_strongest": 80, "kinetic_energy_and_motion": "Sr 80%, As 20%"}, {"frequency_cm-1": 179, "symmetry": "Eg", "area_percent_of_strongest": 12, "kinetic_energy_and_motion": "Zn 57%, As 41%; stretches Zn–As"}, {"frequency_cm-1": 194, "symmetry": "A1g", "area_percent_of_strongest": 2, "kinetic_energy_and_motion": "As 80%, Sr 20%; stretches Zn–As"}, {"frequency_cm-1": 228, "symmetry": "B1g", "area_percent_of_strongest": 100, "kinetic_energy_and_motion": "F 100%; stretches Sr–F"}, {"frequency_cm-1": 296, "symmetry": "Eg", "area_percent_of_strongest": 4, "kinetic_energy_and_motion": "F 98%; stretches Sr–F"}], "optical_modes_by_where_symmetry_allows_them": {"Raman": "2A1g + 2B1g + 4Eg", "infrared": "3A2u + 3Eu"}, "mean_electronic_permittivity": 6.84}, "ground_state": {"method": "r²SCAN", "program": "dft", "energy_above_hull_meV_per_atom": 0, "magnetic_order": "none"}, "notes_on_the_results": {"notes": ["The line at 165 cm⁻¹ is 80% as strong as the strongest, so the calculation's error could make them change places.", "In the vibration at 228 cm⁻¹, with the largest move of an atom taken as 0.1 Å, the first-order changes of length include −0.06 to +0.06 Å for Sr–F (2.48 Å long).", "With a least direct gap of only 1.07 eV in r²SCAN, the Raman strengths are rough, and in our test a gap of 1.2 eV gave ZnO the wrong strongest line. They grow fast as a gap narrows, so any error in the gap shows in them, and a laser of 2.33 eV that is near the real gap, or above it, gives other strengths, by resonance.", "A separate calculation of its harmonic spectrum, by frozen waves, found no imaginary mode at its own wavevectors.", "The remaining notes are on the crystal's structure and ground state.", "At its size, the gap in r²SCAN is typically 20 to 40% too narrow, by our tests, and can be under half the real one."]}, "run_times": {"this_property": ["r²SCAN DFPT Γ-point phonons, permittivity and Born charges with their ground state (8 atoms, 144 k-points, 1,152-point k-mesh for the density and further k-points of its own for the field's response): 74 s on 16 vCPUs (AMD EPYC).", "r²SCAN DFPT Raman tensors and χ⁽²⁾ with their ground state (8 atoms, 108 k-points, 1,575-point k-mesh for the density and further k-points of its own for the field's response): 2.1 min on 16 vCPUs (AMD EPYC).", "Together these used 54 vCPU-minutes."]}}